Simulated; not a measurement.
{"formula": "CaP", "space_group": "P-62m", "property": "point defect", "of": {"defect": "Ca vacancy", "site": ["Ca", "3g", 0.6428, 0, 0.5]}, "method": {"name": "r²SCAN supercell at one k-point, searched from several starting structures in PBEsol, corrected for its size, and set against HSE06's band edges", "program": "VASP 6.6.1, with our DFT code for the band edges and the permittivity, and pydefect 0.10.1 for the correction"}, "notes": ["Charges from +2 to −2 were calculated, in a supercell of 48 atoms whose images lie 9.5 Å apart. There, at one mean-value k-point, away from Γ, VASP relaxed eleven defect structures with PBEsol, and then, with r²SCAN, the best at each charge that the defect held. A relaxation stops, often at its first step in the second functional, once it is predicted to gain under 4 meV more in the first or 8 meV in the second, and that gain is counted. One that runs out of steps may have up to 50 meV left. The size correction (after Kumagai and Oba) uses a static permittivity of 10.0 to 15.3 by axis. Of two sites it is on the one that is lowest at a charge of 0, by 0.11 eV in PBEsol. Its other charges were started only there, and on another site its levels may differ.", "Two or more of the vacancy's holes can bond the anions around it in many ways, and the search began from few of those. In our tests on cations' vacancies a wider one lowered some states by over 1 eV, and changed the stable charges of 25 of 38, mostly by adding a positive one low in the gap. So at the charges that hold that many holes the energy may be too high, and a stable charge or a level may be missing or wrong. Whether a charge more positive than −1 is stable isn't known, since that turns on an energy that this method can't give."], "caution": "Some of these results are doubtful; see the notes after them.", "values": {"host_band_gap_eV": 1.0, "stable_charges": [-1, -2], "further_charges_may_be_stable": true, "transition_levels": [{"charges": "-1/-2", "above_valence_band_eV": null, "below_conduction_band_eV": null}], "formation_energy_with_fermi_level_at_valence_band_top_eV": {"-1": null, "-2": 2.76}, "formation_energy_with_fermi_level_in_mid_gap_eV": 1.75, "growth_for_these_energies": {"favours_the_defect": "most", "chemical_potentials_from_elements_at_0_K_eV": {"Ca": -2.16}, "in_equilibrium_with": ["solid Ca₅P₈ from the Materials Project"]}, "opposite_growth": {"chemical_potentials_from_elements_at_0_K_eV": {"Ca": -1.7}, "in_equilibrium_with": ["solid Ca₅P₄ (structure by analogy)"], "adds_to_formation_energy_eV": 0.46}}, "structure": {"cell": {"a": 7.638, "c": 5.724}, "sites": [["Ca", "3f", 0.3083, 0, 0], ["Ca", "3g", 0.6428, 0, 0.5], ["P", "2e", 0, 0, 0.3042], ["P", "4h", "1/3", "2/3", 0.2007]], "relaxed_in": "r²SCAN", "starting_structure": "a calculated one from the Materials Project"}, "ground_state": {"method": "r²SCAN", "program": "our DFT code", "energy_above_hull_meV_per_atom": 0, "magnetic_order": "none"}, "notes_on_the_results": {"notes": ["Aligned by the mean electrostatic potential, HSE06's valence-band top lies 0.22 eV below r²SCAN's, and its conduction-band bottom 0.18 eV above r²SCAN's, whose gap is 0.61 eV with the supercell's settings. Unless it is said below, a deep level stays put while those edges move, so its depth changes by that edge's shift.", "The level (−1/−2) isn't settled: at a charge of −1, its hole might trap itself in so polar a crystal, and no distortion that would trap it was calculated. At a charge of 0 the hole has a wide orbital made of the band's own states, so that hole's energy is counted from the valence-band top, and moves with it from r²SCAN to HSE06.", "At a charge of 0, its 6 nearest P (at first 2.95 to 3.00 Å away) move about 0.15 Å outwards. At a charge of −2, its 6 nearest P (at first 2.95 to 3.00 Å away) move about 0.1 Å outwards.", "These further numbers aren't settled. A state at a charge of −1 isn't counted, since a carrier might trap itself more deeply. If it is counted, then by r²SCAN's own states, at 0, −1 and −2, (−1/−2) lies 0.44 eV below the conduction-band bottom. The formation energy in mid-gap is then 1.70 eV, under the conditions of growth that favour the defect most.", "These numbers aren't settled, and are only for information. With the Fermi level at the valence-band top, the formation energy came out at 2.38 eV at a charge of 0 and 2.54 eV or less at −1. A bound isn't a run's energy, but that of the next charge with a weakly bound carrier added.", "The remaining notes are on the crystal's structure and ground state.", "At its size, the gap in r²SCAN is typically 20 to 40% too narrow, by our tests, and can be under half the real one."], "on_the_method": {"known_error": "This sort of defect wasn't checked systematically, but donors' levels deeper than 0.1 eV were 0.4 eV from measured ones on average, and anion vacancies' 0.6 eV; formation energies were 0.5 eV off for Schottky and Frenkel pairs, nearly all in halides, and a like calculation of neutral oxygen vacancies was 0.8 eV off."}}, "run_times": {"this_property": ["Our DFT code, r²SCAN single point (12 atoms, 36 k-points): 12 s on 4 vCPUs (Intel Xeon).", "Our DFT code, HSE06 single point with band energies (12 atoms, 80 k-points, bands at 2 k-points): 78 s on 16 vCPUs (Intel Xeon).", "Our DFT code, r²SCAN single point with band energies (12 atoms, 80 k-points, bands at 4 k-points): 11 s on 4 vCPUs (Intel Xeon).", "Our DFT code, r²SCAN DFPT Γ-point phonons, permittivity and Born charges with their ground state (12 atoms, 96 k-points, 288-point k-mesh for the density and further k-points of its own for the field's response): 81 s on 16 vCPUs (AMD EPYC).", "pydefect, finite-size charge corrections, 10 runs: 2 to 4 s each on 4 vCPUs (AMD EPYC), summing to 30 s.", "Its runs, timed or not, include those on the perfect crystal, and any on an element, but not those behind its hull of competing phases."]}}